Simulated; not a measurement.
{"material": "amorphous Sb₃₄Sn₈Se₅₈", "family": "selector and phase-change alloys", "design": {"base": "Se", "second": "Sb", "second_percent": 34, "third": "Sn", "third_percent": 8, "fourth": null, "fourth_percent": 0}, "nominal_atomic_percent": {"Sb": 34.0, "Se": 58.0, "Sn": 8.0}, "method": "One cell of this glass, which learned potentials quenched from the melt and DFT then relaxed. One cell's values scatter about the glass's. The melts were cooled under a load, which was chosen to bring six trial glasses near their measured densities. So fast a quench leaves more disorder than a real glass has, and the composition may really crystallise or unmix. VASP then calculated the cells in r²SCAN+rVV10 at one k-point, without spin. A cell counts as relaxed if no force is over 0.15 eV/Å. A learned potential proposes how the ions follow a strain or a field, and directions in which it slides are pinned. That can leave one cell's modulus a fifth too high. The moduli are Voigt's averages, an upper bound. Neighbours are counted within 0.4 Å of the sum of their covalent radii but not across four-membered rings, and their means are over the atoms. The mean bond length averages each kind of bond's median. The formation energy is from the elements' crystals and molecules, whose runs had their own cutoff and k-meshes, with no correction. The electrons' responses are plain r²SCAN's. The spectrum is of independent electrons on a finer mesh, with the empty bands raised by HSE06's shift. Tauc's line is fitted where α is 100,000 to 400,000 per cm. The index is at 1550 nm, from that spectrum alone. The index leaves out the defects' absorption, below the Tauc gap or under 0.25 eV in r²SCAN. A nearly gapless cell's index can be a fifth from the others'.", "check_against_measurements": {"summary": "Against measurements on chalcogenide films and glasses, this method's mean error, and its root-mean-square error in a change, were: density 3% low and 4% (32 cases, and 1 with no value); Young's modulus 14% low and 20% (32 cases); index 7% high and 11% (18 cases); dielectric constant κ 4% high and 24% (8 cases, and 2 with no value); Tauc gap 22% low and 29% (27 cases). Over amorphous materials of all sorts, they were 1% high and 2% for 50 bond lengths, and 1% high and 13% for 53 coordination numbers. Between like materials the Tauc gap did no better than predicting no change. There were too few cases to judge dielectric constant κ. No formation energy or thermal conductivity was compared.", "properties": {"density": {"bar": "met", "least_change_taken_as_resolved": "10%"}, "Young's modulus": {"bar": "missed, with an error in a change of 20%, against a bar of 13% and 44% for predicting no change", "least_change_taken_as_resolved": "22%"}, "refractive index": {"bar": "missed, with an error in a change of 11%, against a bar of 3.5% and 22% for predicting no change", "least_change_taken_as_resolved": "13%"}, "mean bond length": {"bar": "missed, with an error in a change of 2.7% among films, against a bar of 2% and 22% for predicting no change", "least_change_taken_as_resolved": "4%"}, "mean coordination number": {"bar": "missed, with an error in a change of 13% (15% among films), against a bar of 10% and 69% for predicting no change", "least_change_taken_as_resolved": "17%"}}, "failed": {"Tauc gap, between like materials": "an error in a change of 29%, against a bar of 9% and 24% for predicting no change"}}, "atoms_in_the_cell": {"Sb": 34, "Se": 58, "Sn": 8}, "density_g_per_cm3": 5.382, "youngs_modulus_gpa": 21.609, "mean_coordination": 2.62, "mean_bond_length_angstrom": 2.676, "formation_energy_ev_per_atom": -0.224, "static_dielectric_constant": 33.259, "refractive_index": 3.535, "tauc_gap_ev": 1.146, "bulk_modulus_gpa": 19.991, "shear_modulus_gpa": 8.186, "electronic_dielectric_constant": 11.768, "hse06_gap_between_levels_at_gamma_ev": 0.999, "failures": [], "structure_from_the_learned_potential": {"cubic_cell_side_angstrom": 14.333, "positions_angstrom": {"Sb": [[8.04, 10.264, 5.889], [12.507, 3.227, 1.109], [2.056, 8.524, 9.066], [2.537, 2.987, 1.861], [4.321, 3.151, 10.808], [0.712, 4.766, 11.409], [5.734, 8.49, 7.978], [2.026, 13.954, 6.509], [2.556, 13.839, 13.591], [9.716, 0.5, 9.847], [4.401, 10.023, 0.529], [6.918, 12.916, 5.334], [0.538, 0.19, 10.232], [13.003, 8.641, 11.288], [11.759, 14.167, 13.595], [5.665, 13.912, 11.608], [8.302, 4.719, 8.838], [12.226, 14.324, 6.531], [6.667, 10.122, 11.82], [3.848, 13.158, 3.088], [13.761, 9.713, 1.0], [3.399, 3.199, 6.448], [5.911, 6.436, 12.666], [13.089, 7.029, 6.642], [6.584, 1.869, 7.593], [14.012, 2.925, 4.8], [9.931, 10.831, 10.153], [2.775, 7.456, 5.762], [10.158, 3.541, 12.382], [11.419, 10.36, 3.948], [13.076, 10.869, 7.814], [2.053, 6.545, 13.536], [2.434, 9.103, 3.411], [9.034, 6.819, 1.621]], "Se": [[10.302, 1.995, 7.821], [5.58, 11.311, 2.539], [11.431, 9.022, 8.947], [14.228, 12.752, 5.529], [13.873, 1.18, 0.178], [8.382, 3.347, 5.433], [7.751, 1.978, 10.644], [8.415, 5.345, 13.953], [3.826, 12.077, 12.122], [2.084, 12.884, 8.898], [6.164, 5.655, 10.121], [8.613, 6.924, 7.376], [12.437, 13.083, 9.039], [5.25, 4.985, 6.695], [2.314, 1.673, 11.785], [9.958, 1.532, 0.156], [10.871, 11.546, 6.213], [7.827, 12.452, 12.069], [11.768, 1.679, 11.165], [11.812, 11.21, 12.047], [5.142, 1.607, 5.279], [7.191, 6.559, 3.607], [8.985, 10.198, 3.062], [6.523, 2.475, 2.207], [3.461, 12.054, 5.429], [6.835, 9.306, 14.297], [3.689, 7.833, 12.0], [10.356, 5.398, 10.271], [10.514, 5.033, 2.777], [12.281, 4.757, 13.328], [0.171, 8.018, 2.787], [2.711, 4.842, 9.718], [12.112, 1.411, 3.886], [1.613, 1.3, 3.697], [11.786, 4.75, 6.311], [5.617, 9.224, 5.502], [0.753, 5.819, 5.513], [7.256, 13.707, 7.815], [4.143, 1.593, 8.562], [14.12, 1.808, 7.21], [3.516, 4.639, 3.609], [11.651, 8.319, 0.463], [5.486, 0.371, 14.046], [0.325, 12.987, 12.333], [1.147, 9.288, 6.678], [1.946, 12.113, 1.59], [4.442, 4.427, 13.559], [11.413, 7.818, 4.636], [0.442, 4.528, 1.766], [0.421, 10.276, 10.176], [0.855, 8.936, 13.277], [11.45, 12.528, 1.4], [9.052, 13.931, 4.19], [13.9, 6.485, 9.819], [8.95, 8.851, 11.57], [3.993, 7.79, 1.803], [7.369, 10.44, 8.555], [4.007, 10.205, 8.984]], "Sn": [[13.91, 13.828, 2.621], [6.791, 2.822, 13.87], [10.132, 10.365, 14.005], [12.225, 3.674, 8.956], [8.645, 12.674, 1.77], [9.205, 2.254, 3.004], [9.398, 5.785, 5.16], [6.115, 4.154, 4.229]]}}, "structure_relaxed_by_dft": {"cubic_cell_side_angstrom": 14.396, "positions_angstrom": {"Sb": [[8.052, 10.38, 5.916], [12.483, 3.188, 1.087], [2.007, 8.593, 9.026], [2.348, 3.05, 1.877], [4.406, 3.203, 10.824], [0.781, 4.742, 11.603], [5.719, 8.519, 7.999], [2.027, 13.984, 6.543], [2.651, 13.911, 13.667], [9.728, 0.452, 9.841], [4.377, 10.032, 0.54], [6.984, 13.054, 5.205], [0.597, 0.204, 10.297], [13.065, 8.583, 11.367], [11.891, 14.168, 13.59], [5.739, 13.958, 11.593], [8.295, 4.732, 8.789], [12.284, 14.379, 6.594], [6.696, 10.183, 11.923], [3.767, 13.27, 3.022], [13.794, 9.668, 0.988], [3.378, 3.311, 6.424], [6.025, 6.478, 12.607], [13.211, 7.08, 6.755], [6.579, 1.854, 7.555], [13.915, 3.013, 4.901], [9.989, 10.836, 10.229], [2.766, 7.582, 5.811], [10.096, 3.503, 12.408], [11.59, 10.551, 4.241], [13.148, 10.954, 7.972], [2.099, 6.531, 13.677], [2.469, 9.158, 3.393], [9.097, 6.959, 1.662]], "Se": [[10.295, 1.958, 7.799], [5.552, 11.477, 2.437], [11.53, 9.039, 9.01], [14.272, 12.796, 5.555], [13.967, 1.217, 0.196], [8.403, 3.328, 5.374], [7.704, 1.894, 10.586], [8.522, 5.368, 14.126], [3.932, 12.091, 12.263], [2.093, 12.919, 8.93], [6.136, 5.625, 10.044], [8.701, 6.932, 7.355], [12.556, 13.198, 9.184], [5.265, 5.07, 6.575], [2.439, 1.594, 11.824], [9.95, 1.319, 0.055], [10.814, 11.652, 6.488], [7.895, 12.485, 12.155], [11.717, 1.658, 11.181], [11.842, 11.238, 12.126], [5.06, 1.639, 5.273], [7.218, 6.52, 3.613], [9.249, 10.307, 3.15], [6.545, 2.386, 2.173], [3.505, 12.149, 5.379], [6.835, 9.359, 0.0], [3.752, 7.833, 12.143], [10.306, 5.344, 10.31], [10.678, 5.297, 2.876], [12.28, 4.659, 13.338], [0.208, 8.03, 2.81], [2.708, 4.883, 9.826], [12.076, 1.439, 4.027], [1.551, 1.404, 3.768], [11.803, 4.804, 6.365], [5.7, 9.187, 5.491], [0.796, 5.869, 5.552], [7.202, 13.741, 7.718], [4.143, 1.698, 8.563], [14.172, 1.838, 7.273], [3.492, 4.668, 3.595], [11.71, 8.244, 0.379], [5.561, 0.457, 13.992], [0.416, 13.041, 12.389], [1.02, 9.355, 6.675], [1.809, 12.203, 1.612], [4.611, 4.502, 13.609], [11.535, 8.016, 4.882], [0.255, 4.589, 1.822], [0.403, 10.294, 10.275], [0.845, 8.872, 13.33], [11.643, 12.506, 1.34], [9.213, 14.075, 4.203], [13.943, 6.406, 10.006], [8.981, 8.876, 11.658], [4.105, 7.814, 1.905], [7.406, 10.449, 8.575], [3.959, 10.265, 8.879]], "Sn": [[13.993, 13.953, 2.667], [6.89, 2.886, 13.919], [10.17, 10.35, 14.089], [12.2, 3.627, 8.958], [8.907, 12.765, 1.789], [9.286, 2.269, 2.908], [9.402, 5.742, 5.147], [6.113, 4.1, 4.153]]}}, "run_times": ["melt and quench on a learned NEP in LAMMPS, and an anneal on PET-MAD-S 1.6, 6 runs (100 atoms): 1,000 to 1,262 s each on 4 vCPUs (AMD EPYC).", "r²SCAN+rVV10 relaxation in VASP, 6 runs (100 atoms): 497 to 1,905 s each on 16 vCPUs (AMD EPYC, Intel Xeon).", "r²SCAN response to a field in VASP, 3 runs (100 atoms): 1,797 to 2,712 s each on 16 vCPUs (AMD EPYC, Intel Xeon).", "r²SCAN+rVV10 force constants in VASP, 3 runs (100 atoms): 366 to 639 s each on 16 vCPUs (AMD EPYC, Intel Xeon).", "r²SCAN+rVV10 elastic constants in VASP, 6 runs (100 atoms): 605 to 1,393 s each on 16 vCPUs (AMD EPYC, Intel Xeon).", "HSE06 levels in VASP, 4 runs (100 atoms): 200 to 369 s each on 16 vCPUs (AMD EPYC, Intel Xeon).", "r²SCAN optical spectrum in VASP, 4 runs (100 atoms): 417 to 941 s each on 16 vCPUs (AMD EPYC).", "r²SCAN response to a field in VASP, with no result: 3,243 s on 16 vCPUs (Intel Xeon)."]}